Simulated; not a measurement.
{"property": "core-level binding energies and their shifts (XPS)", "surface": "amorphous HfO₂ with 6.7 OH per nm²", "species": "What this step leaves on the surface.", "step": "Co-reactant's ligand exchange, on amorphous HfO₂ with 6.7 OH per nm²: first HfCl₄ binds at O–H and loses Cl as HCl; and in this step H₂O replaces the grafted group's Cl with OH, releasing HCl", "equation": "O–HfCl₃* + H₂O → O–HfCl₂(OH)* + HCl", "notation": "A star marks what is bound to the surface. The atoms before a grafted atom count the surface's hydrogens that its ligands have taken, and it may be bonded to more.", "molecules": ["HfCl₄, hafnium tetrachloride", "H₂O, water", "HCl, hydrogen chloride"], "structure_from": "r²SCAN+rVV10 in our DFT code relaxed it, after a search with a learned potential. In that functional the step's energy is -0.01 eV, where a negative one is downhill. That doesn't show that the step occurs, and the product may have lower forms.", "series": ["Core levels after a step on several surfaces: first HfCl₄ binds at X–H and loses Cl as HCl; and in this step H₂O replaces the grafted group's Cl with OH, releasing HCl, changing the surface", "Core levels after a step on amorphous HfO₂ with 6.7 OH per nm²: first MCl₄ binds at O–H and loses Cl as HCl; and in this step H₂O replaces the grafted group's Cl with OH, releasing HCl, changing the central atom M", "Core levels after a step on amorphous HfO₂ with 6.7 OH per nm²: first HfL₄ binds at O–H and loses L as HL; and in this step H₂O replaces the grafted group's L with OH, releasing HL, changing the ligand L"], "slab": "The slab was cut from a glass that the learned potential PET-MAD-S 1.6 quenched from the melt, and that r²SCAN+rVV10 relaxed to zero stress. Its lower part is held, and carries three split water molecules. That potential placed the water, and annealed the slab, and r²SCAN+rVV10 then chose among several forms. Here its cell has 64 O, 29 Hf, 14 H and 2 Cl in all, on 1.19 nm², which makes 0.84 of the added species per nm². This is one patch of 1.2 nm² of one glass, whose sites differ from each other and from other patches'.", "definition": "A binding energy is the energy that takes one electron out of that atom's core shell, with the other electrons relaxed and the nuclei held, as in the main line of an X-ray photoelectron spectrum (XPS). It counts from the clean face's vacuum level, with the substrate's own lines held where they are on the clean face, as spectra are aligned in practice. A measured spectrum counts from the sample's Fermi level, and so lies several eV lower, so it's the distances between the lines here, the substrate's included, that compare with one. A shift is this line less the other, so that a positive one is a higher binding energy. Its initial-state part is the change in the depth of the shell's Kohn–Sham level without a hole, and its final-state part is the rest, which is negative where the hole is better screened. Satellites, multiplets and vibrations are left out.", "method": "Plane-wave PAW DFT in VASP 6.6.1, in r²SCAN, HSE06 and PBEsol, all on that one structure, with a cutoff of 450 eV, real-space projectors, Gaussian smearing of 0.05 eV, the Γ point, and the Coulomb kernel cut off across the vacuum. The PAW files are O, Hf_sv_GW, H and Cl_GW. Each energy is the difference of two self-consistent total energies, with and without the hole (ΔSCF). The hole is spherical and has no spin, and the rest of the core is frozen. The runs have no spin. The electron leaves the slab. Our own classical correction turns the thin slab, with a hole in every cell, into a thick solid with one hole. It treats the hole as a charge in a layered dielectric (after Komsa and Pasquarello, Phys. Rev. Lett. 110, 095505, 2013), whose permittivity is the slab's own answer to a field in r²SCAN. With a hole the bands' fillings are held, with few or no empty bands, so VASP's warnings of too few bands and of their order are expected. The energy is minimised until a step gains under 3 meV, or for at most 16 steps (twice, if those still gain over 30), in PBEsol from the ground state's orbitals, and then in each other functional from the last one's. That aims at the state which grows out of the ground state, though where the hole pulls an empty level down, electrons can drift into it. Charges are Bader's, from critic2, and count the hole's own. They're only a rough guide to a shift, since a hole makes its atom's basin swell, and the border between two atoms of one element moves easily. So a species' gain of Bader electrons overstates what the hole draws from the slab, most of all where its atom is bonded to the surface. A bond here is a distance within about 0.4 Å of the sum of two covalent radii.", "scale": "The calculation gives only differences, so each functional is made to match one measured line of each element, which no shift depends on: Hf 4f7/2 at 14.2 eV from the Fermi level in hafnium (as given by the X-Ray Data Booklet), with HSE06 made to match r²SCAN on HfCl4 gas instead; O 1s at 539.9 eV in H2O gas (as given by Ozaki et al., 2016); Cl 2p3/2 at 207.39 eV in HCl gas (as given by Beach, 1985). ", "known_errors": "Our lab check was on OH, water and small molecules on oxides, half of them on TiO₂. r²SCAN missed 14 measured shifts between two lines of one element in one sample by 0.30 eV on average, or 11% of their mean size (HSE06 by 0.31 eV and PBEsol by 0.29 eV), and by 1.1 at most, and had the right sign in 14 of the 14 of 0.2 eV or more. It missed 4 distances between lines of unlike elements by 0.34 eV on average, or 0.16% (HSE06 by 0.26 eV and PBEsol by 0.53 eV), and by 0.5 at most. That met our own marks. It had no case like this one, with such a species on this sort of substrate, so these values' errors may be larger. A transition metal's own line in a compound is less sure: r²SCAN missed 6 measured shifts of Ti, Cr, Fe and Co between gases by 0.45 eV on average, or 18% (HSE06 by 0.30 eV). The scale of Hf is set in a metallic crystal, and carries over to other materials less well. On such scales r²SCAN's binding energies of gases were off from measurements by -0.1 to +0.1 eV for Sn, -1.2 to -0.3 eV for Ti, -1.1 to -0.3 eV for Cr, +0.3 to +0.4 eV for Fe and +0.2 to +0.9 eV for Co (at most 0.3%), and no other element was tested. A distance between such a line and another element's has that error too, and shifts between like compounds should be surer. On the molecules by which we chose the PAW files, r²SCAN's shifts differed on average from those of all-electron PySCF, whose whole core relaxes, by 0.04 eV for Hf (2%; 3 molecules; 0.25 eV in the final-state part alone), 0.03 eV for O (2%; 8 molecules; 0.05 eV in the final-state part alone) and 0.09 eV for Cl (3%; 7 molecules; 0.03 eV in the final-state part alone). In tests on a few insulators and semiconductors, a line moved by 0.03 eV on average and 0.16 at most with the holes twice as far apart, at the same coverage (21 holes, in PBEsol); by 0.03 eV on average and 0.10 at most with a thicker slab (9 holes, in PBEsol); by 0.01 eV on average and 0.08 at most with a finer k-mesh (15 holes, in PBEsol); by 0.03 eV on average and 0.13 at most with a cutoff of 600 eV and exact projectors (9 holes, in r²SCAN). Between our thin slabs of one compound, the distance of the substrate's own lines from each other varies by up to about 0.4 eV (0.7 in SrTiO₃). No shift of a surface species from a free molecule was checked against measurements, and such a one also has the error of the face's vacuum level. The lines are for this coverage, and include the field of the species in the other cells. In three PBEsol tests outside metals, a quarter of the coverage moved a line by 0.14 to 0.37 eV, or 14 to 27% of the species' change to the vacuum level. A line also depends on its structure: bonds 0.02 Å shorter moved one molecule's Hf 4f by 0.22 eV.", "substrate": {"about": "Its own lines are of a hole on one atom near the clean slab's middle, which is only 6 Å under its outermost atoms, moved by their initial-state shifts to the mean of that element's atoms there.", "binding_energy_eV": {"Hf 4f7/2": {"r²SCAN": 20.53, "HSE06": 20.5, "PBEsol": 20.19}, "O 1s": {"r²SCAN": 534.35, "HSE06": 534.35, "PBEsol": 534.51}}, "standard_deviation_of_those_atoms'_levels_in_r²SCAN_eV": {"Hf": 0.2, "O": 0.3}, "electronic_permittivity_in_the_slab's_middle_in_r²SCAN": 4.4, "change_of_the_vacuum_level_from_the_clean_face's_in_r²SCAN_eV": 1.1}, "lines": [{"line": "Hf 4f7/2", "atom": "Hf1", "which_is": "Hf in Cl2HHfO, bonded to O and 2 Cl, and to 2 O of the surface", "atoms_like_it_with_itself": 1, "bond_lengths_ang": {"O": [2.14], "Cl": [2.37, 2.43], "surface O": [1.87, 2.08]}, "height_over_the_clean_face's_outermost_heavy_atom_ang": 0.1, "binding_energy_eV": {"r²SCAN": 21.27, "HSE06": 21.27, "PBEsol": 20.89}, "shifts": [{"from": "the substrate's own line", "eV": {"r²SCAN": 0.74, "HSE06": 0.77, "PBEsol": 0.7}, "initial-state_part_in_r²SCAN_eV": 0.31, "final-state_part_in_r²SCAN_eV": 0.43}, {"from": "free HfCl4's Hf bonded to 4 Cl", "eV": {"r²SCAN": -3.0, "HSE06": -3.0, "PBEsol": -2.99}, "initial-state_part_in_r²SCAN_eV": -2.16, "final-state_part_in_r²SCAN_eV": -0.84}], "in_r²SCAN": {"bader_charge_without_and_with_the_hole_e": [2.49, 2.59], "species'_gain_of_bader_electrons_with_the_hole": 0.43, "correction_for_the_hole's_images_already_included_eV": 2.95}}, {"line": "O 1s", "atom": "O2", "which_is": "O in Cl2HHfO, bonded to H and Hf, and to Hf of the surface", "atoms_like_it_with_itself": 1, "bond_lengths_ang": {"H": [0.97], "Hf": [2.14], "surface Hf": [2.25]}, "hydrogen_bonds": ["accepted from O, 2.06 Å from the H"], "height_over_the_clean_face's_outermost_heavy_atom_ang": -1.8, "binding_energy_eV": {"r²SCAN": 536.48, "HSE06": 536.5, "PBEsol": 536.46}, "shifts": [{"from": "the substrate's own line", "eV": {"r²SCAN": 2.13, "HSE06": 2.15, "PBEsol": 1.95}, "initial-state_part_in_r²SCAN_eV": 1.14, "final-state_part_in_r²SCAN_eV": 0.99}, {"from": "free H2O's O bonded to 2 H", "eV": {"r²SCAN": -3.42, "HSE06": -3.4, "PBEsol": -3.44}, "initial-state_part_in_r²SCAN_eV": -0.12, "final-state_part_in_r²SCAN_eV": -3.3}], "in_r²SCAN": {"bader_charge_without_and_with_the_hole_e": [-1.32, -0.85], "species'_gain_of_bader_electrons_with_the_hole": 0.22, "correction_for_the_hole's_images_already_included_eV": 2.7}}, {"line": "Cl 2p3/2", "atom": "Cl3", "which_is": "Cl in Cl2HHfO, bonded to Hf", "atoms_like_it_with_itself": 2, "bond_lengths_ang": {"Hf": [2.37]}, "height_over_the_clean_face's_outermost_heavy_atom_ang": 2.1, "binding_energy_eV": {"r²SCAN": 203.31, "HSE06": 203.35, "PBEsol": 203.32}, "shifts": [{"from": "free HfCl4's Cl bonded to Hf", "eV": {"r²SCAN": -2.82, "HSE06": -2.8, "PBEsol": -2.81}, "initial-state_part_in_r²SCAN_eV": -2.03, "final-state_part_in_r²SCAN_eV": -0.79}], "in_r²SCAN": {"bader_charge_without_and_with_the_hole_e": [-0.67, 0.09], "species'_gain_of_bader_electrons_with_the_hole": 0.18, "range_of_the_like_atoms'_initial-state_shifts_from_this_one_eV": [0.0, 0.24], "correction_for_the_hole's_images_already_included_eV": 3.17}}, {"line": "O 1s", "atom": "O4", "which_is": "surface O bonded to H and Hf, and to Hf of the species", "atoms_like_it_with_itself": 1, "bond_lengths_ang": {"H": [0.96], "Hf": [2.18], "species Hf": [2.08]}, "height_over_the_clean_face's_outermost_heavy_atom_ang": -0.9, "binding_energy_eV": {"r²SCAN": 536.62, "HSE06": 536.62, "PBEsol": 536.6}, "shifts": [{"from": "the substrate's own line", "eV": {"r²SCAN": 2.27, "HSE06": 2.28, "PBEsol": 2.09}, "initial-state_part_in_r²SCAN_eV": 1.05, "final-state_part_in_r²SCAN_eV": 1.22}], "in_r²SCAN": {"bader_charge_without_and_with_the_hole_e": [-1.33, -0.82], "correction_for_the_hole's_images_already_included_eV": 2.78}}, {"line": "Hf 4f7/2", "atom": "Hf5", "which_is": "surface Hf bonded to 6 O, and to O of the species", "atoms_like_it_with_itself": 1, "bond_lengths_ang": {"O": [2.07, 2.07, 2.13, 2.18, 2.19, 2.22], "species O": [2.25]}, "height_over_the_clean_face's_outermost_heavy_atom_ang": -3.1, "binding_energy_eV": {"r²SCAN": 21.13, "HSE06": 21.14, "PBEsol": 20.74}, "shifts": [{"from": "the substrate's own line", "eV": {"r²SCAN": 0.61, "HSE06": 0.64, "PBEsol": 0.55}, "initial-state_part_in_r²SCAN_eV": 0.5, "final-state_part_in_r²SCAN_eV": 0.11}], "in_r²SCAN": {"bader_charge_without_and_with_the_hole_e": [2.69, 2.83], "correction_for_the_hole's_images_already_included_eV": 2.51}}, {"line": "O 1s", "atom": "O6", "which_is": "surface O bonded to Hf, and to Hf of the species", "atoms_like_it_with_itself": 1, "bond_lengths_ang": {"Hf": [2.04], "species Hf": [1.87]}, "height_over_the_clean_face's_outermost_heavy_atom_ang": 0.0, "binding_energy_eV": {"r²SCAN": 534.68, "HSE06": 534.67, "PBEsol": 534.8}, "shifts": [{"from": "the substrate's own line", "eV": {"r²SCAN": 0.33, "HSE06": 0.32, "PBEsol": 0.28}, "initial-state_part_in_r²SCAN_eV": 0.03, "final-state_part_in_r²SCAN_eV": 0.3}], "in_r²SCAN": {"bader_charge_without_and_with_the_hole_e": [-1.2, -0.71], "correction_for_the_hole's_images_already_included_eV": 2.87}}], "agreement_of_the_functionals": {"shifts_whose_sign_they_agree_on": 8, "shifts_whose_sign_they_disagree_on": 0, "their_mean_span": "0.08 eV, or 4% of the shifts' mean size"}, "clean_face's_top_atoms'_binding_energies_in_r²SCAN_eV": ["O bonded to H and 2 Hf, 2.6 Å deep: 535.39", "O bonded to H and 2 Hf, 1.3 Å deep: 536.52", "Hf bonded to 6 O, 3.3 Å deep: 20.79", "O bonded to H and Hf, 1.5 Å deep: 535.20", "Hf bonded to 7 O, 3.3 Å deep: 20.74", "O bonded to 3 Hf, 3.4 Å deep: 534.43", "O bonded to 4 Hf, 3.5 Å deep: 533.94", "O bonded to 4 Hf, 3.2 Å deep: 534.44"], "structure": {"about": "In Å, with z along the outward normal. The atoms with lines are numbered, and the rest of the species and the slab's nearest atoms follow.", "cell_ang": [[11.045, 0.0, 0.0], [-0.301, 10.819, 0.0], [0.0, 0.0, 25.0]], "atoms": ["Hf1 0.00 0.00 0.00", "O2 -0.05 0.86 -1.96", "Cl3 1.26 0.03 2.01", "O4 1.73 -0.52 -1.04", "Hf5 1.42 -0.33 -3.19", "O6 -1.00 -1.57 -0.14", "Cl -1.67 1.67 0.58", "H -0.93 1.00 -2.35", "H 2.59 -0.68 -0.65", "Hf -1.85 -2.35 -1.82", "H 0.04 2.88 -1.57", "O 3.48 -0.16 -3.05", "O 0.75 -0.14 -5.14", "O -0.18 -1.68 -2.80", "O 1.92 1.74 -3.73", "O 2.25 -2.28 -3.82", "H 8.05 0.01 -0.66", "H -0.27 -2.10 -3.73", "H -0.52 -4.07 -0.19", "O 7.99 -0.52 -1.47", "O -0.99 -4.19 -1.02", "O 8.08 1.11 -4.36", "H -3.25 3.43 -1.09", "O 0.24 3.78 -1.88", "O -2.85 3.63 -1.94", "Hf 4.20 -1.85 -4.06", "Hf 1.36 1.67 -5.86", "Hf 4.15 1.60 -3.88", "O -0.25 -2.76 -5.02", "O -3.69 -3.41 -1.38", "Hf 6.95 -0.21 -3.26", "O 3.39 1.10 -5.83"]}, "run_times": ["the ground state of a slab in VASP, in PBEsol and then r²SCAN and then HSE06, with its answer to a field (109 atoms): 2,046 s on 16 vCPUs (AMD EPYC).", "a core hole of a slab in VASP, in PBEsol and then r²SCAN and then HSE06, 6 runs (109 atoms): 1,067 to 1,476 s each on 16 vCPUs (AMD EPYC, Intel Xeon)."]}